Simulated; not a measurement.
{"formula": "Ca3SnBr8", "space_group": "R-3m", "property": "orbital make-up of the electronic states", "method": {"name": "r²SCAN+rVV10, with Löwdin's projections of the states", "program": "our DFT code", "known_error": "In our tests on 61 crystals, our DFT code and VASP agreed within 0.05 eV on a centre and 1 point on a share nine times in ten, but another choice of orbitals often changes a share by 10 to 60% of itself, and typically moves a centre by 0.1 eV, or by 0.3 for an early metal's d and 0.7 for a metal's p."}, "notes": ["Our DFT code projects the states on free atoms' orbitals, made orthogonal by Löwdin's method, and our own script averages over energy, so counts and shares are approximate.", "A shell's centre is the mean energy of the middle 80% of its filled states, over all its element's atoms, and its marks are the means around their 10% and 90% points. Its count includes its share of the bonds, so a formally empty shell has one too.", "Energies are from the valence-band top, and states are counted down to −17 eV. A shell may have gaps between its marks, so its centre is a mean and needn't be a level. Weight in a distant band can pull a mark far out, and the centre too.", "The shares of the highest filled and the lowest empty state are means over any states that are degenerate with them. Those within 0.3 eV can differ, since a flatter band nearby can outweigh that state.", "The rest of the states lies in shells that aren't named, such as most elements' outer s, or in no orbital, as between the atoms. Most metals' empty p shells aren't projected on, so their neighbours' counts and shares take in part of that weight.", "The empty d shell of Ca is projected on for the shares, and not for the counts.", "The d shell of Ca is wide enough to take in part of the neighbours' states, so its weight in the filled states can be too high.", "These states are calculated without spin–orbit coupling, which would split Br 4p and Sn 5p.", "The remaining notes are on the crystal's structure and ground state.", "The gap of a halide in r²SCAN+rVV10 is typically 25 to 35% too narrow, by our tests."], "values": {"filled_shells": {"Sn 5s": {"electrons_per_atom": 2.0, "centre_eV": -4.78, "lower_mark_eV": -6.8, "upper_mark_eV": -0.1}, "Sn 5p": {"electrons_per_atom": 1.4, "centre_eV": null, "lower_mark_eV": null, "upper_mark_eV": -2.2}, "Br 4p": {"electrons_per_atom": 5.6, "centre_eV": -2.29, "lower_mark_eV": -3.3, "upper_mark_eV": -1.5}}, "shares_within_0.3_eV_of_the_valence_band_top_percent": {"Br 4p": 70, "Sn 5s": 28, "the rest": 1}, "shares_within_0.3_eV_of_the_conduction_band_bottom_percent": {"Sn 5p": 80, "Br 4p": 6, "the rest": 14}, "shares_of_the_highest_filled_state_percent": {"Br 4p": 71, "Sn 5s": 28, "the rest": 1}, "shares_of_the_lowest_empty_state_percent": {"Sn 5p": 81, "Br 4p": 3, "the rest": 15}}, "structure": {"cell": {"a": 4.239, "c": 75.363}, "sites": [["Ca", "3a", 0, 0, 0], ["Ca", "6c", 0, 0, 0.0827], ["Sn", "3b", 0, 0, 0.5], ["Br", "6c", 0, 0, 0.1893], ["Br", "6c", 0, 0, 0.2713], ["Br", "6c", 0, 0, 0.3539], ["Br", "6c", 0, 0, 0.4366]], "relaxed_in": "r²SCAN+rVV10", "starting_structure": "a calculated one, made by putting other elements into a structure from the Materials Project or the Crystallography Open Database and relaxing it with the learned potential PET-OMat"}, "ground_state": {"method": "r²SCAN+rVV10", "program": "our DFT code", "energy_above_hull_meV_per_atom": 14, "magnetic_order": "none"}, "notes_on_the_results": {"notes": ["Part of Sn 5p lies far down, among the s bands, which pull its lower mark down to −14.2 eV, and can pull its centre too, which comes out at −4.17 eV, so neither is given as a value."]}, "run_times": {"this_property": ["Our DFT code, r²SCAN+rVV10 single point with density of states, 2 runs (12 atoms, 7×7×7 k-mesh, 15×15×15 k-mesh for the density of states): 82 s to 2.0 min each on 16 vCPUs (Intel Xeon).", "Of these, the runs added for the analysis of the shells (methods run: r²SCAN+rVV10) used 31 vCPU-minutes.", "Of these, the runs added for the analysis of the band edges (methods run: r²SCAN+rVV10) used 22 vCPU-minutes.", "A calculation may also rest on runs that weren't added for it."]}}